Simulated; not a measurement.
{"film": "amorphous In–Si oxide (In:Si = 14:1)", "defect": "an oxygen vacancy", "series": "Oxygen vacancies in amorphous In–Si oxide (In:Si = 14:1), from site to site", "method": "Plane-wave PAW DFT in our DFT code, at the one k-point (¼, ¼, ¼) and at the film's own fixed lattice. r²SCAN found the structures, with the middle of a smooth cutoff at 330 eV in the searches and then at 540 eV. HSE06, DD-PBE0 and HISS are single points at those structures, at 510 eV. DD-PBE0 has 1/ε∞ = 0.252 of exact exchange, by the film's calculated ε∞, and HISS is a double range-separated hybrid. An even number of electrons was relaxed without spin, and then tested for a lower magnetic state in r²SCAN, but in the hybrids only at saddles with a narrow gap. \"HSE06, relaxed\" is no single point, but has each structure converged again in HSE06. At each charge DFT relaxed starting structures about the site, and for a full shell that stayed there a learned potential proposed more. The lowest form at the site was taken, which needn't be the lowest in the cell. Where hops were searched, it then settled, step by step, into any lower minimum that it reaches with its electrons kept, either over less than 0.2 eV or, if that minimum is no hop away, by a way no higher than its lowest hop. Values are for the settled form unless they say otherwise. A vacancy lies at that O site of the perfect film which is left over when all O are matched to those by the least movement, so it can move while trapped electrons stay on some of the same metals. An ionised one often settles at another site, and its main level then includes that move. Annealing, which wasn't done, would let an ionised one find lower sites and the glass close up further about it, and so raise its levels. Where no other start held two electrons, some moved metals or an O by 1 to 3 Å to make room for them, and how fast such a form arises is unknown. A formation energy has the Fermi level at the conduction edge, counts O from ½O₂ and H from ½H₂ at rest, and has Kumagai and Oba's correction for a charge's images. A level (q/q′) is the Fermi level at which those charges tie. Levels are counted from the same method's conduction edge in the perfect cell, with its atoms at rest, so a negative one is in the gap and a positive one in the band. That edge is at Γ, from a 2×2×2 mesh. Electrons that spread over more than a quarter of the atoms are the band's, and give no value. Atoms' shares and charges, lengths and harmonic wavenumbers are r²SCAN's. A free energy adds the ideal gas and three modes for each atom that comes or goes, and no other change in the film's vibrations or edges. To see whether the glass itself had relaxed, each full shell's form was undone, with any missing O put back in the best of up to 25 holes. A form one hop away wasn't, and may include such a gain. It's the end of one of the lowest few hops, and others may end lower. A metal counts as bonded to O and to H within 2.65 and 2.45 Å for In and 2.15 and 1.95 Å for Si. A bond to O is broken or made if it passes that by 0.15 Å on both sides. Coordinates are in Å from the O, the vacant site, the H or the middle of two H.", "film's_making": "The film is modelled by 6 cubic and periodic cells of 152 atoms, with no surface and no hydrogen of their own. They're fully oxidised (In at +3, Si at +4), so no cation dopes them, and they have no carriers. A learned potential cooled each from a melt, at 30 K/ps from 1,900 to 700 K, at no pressure. Its cations began mixed at random, and cells so small can't show whether they would separate. 1 more of this film's cells was dropped for beginning to crystallise. r²SCAN relaxed the cells to zero pressure, though a cube keeps a shear stress, mostly of 1 to 2 GPa, and aged them: it put a vacancy (neutral, and +2) or a proton at each O, or a hydride beside each metal atom, relaxed, undid that and relaxed again, and kept forms that were over 0.04 eV lower with no O–O or metal–metal bond. A wider search can still find lower ones. A sputtered or ALD film isn't made so, and its structure may differ.", "known_errors": "A random sample of defects was repeated, across some tens of amorphous oxides of In or Sn with various other cations. At the same structures, 34 r²SCAN levels differed in VASP by 0.03 eV, and 70 formation energies by 0.05 (root mean squares; 2 and 4% of the gap). From each method's conduction edge, 136 levels lay on average 0.53 eV higher in r²SCAN than in the RPA with G₀W₀'s edge, and 0.38 higher in HSE06 (20 and 14% of G₀W₀'s gap). DD-PBE0's and HISS's differed from the RPA's by 2 and 4% of it (root mean squares), though their gaps are 19 and 23% wider. None of those was a one-electron level, or that of a hydroxyl's own search. The following tests are of the same methods in amorphous In–Ga–Zn oxides, and not in this film. At 34 sites r²SCAN's search was repeated with twice the effort and another seed. Of their 60 forms, 49 kept their energy within 0.05 eV. Seven came out lower, by up to 0.4 eV (about 30% of r²SCAN's gap), and four higher, by up to 0.75. Forms in five compositions were relaxed again in cells eight times as large, in r²SCAN at the lower cutoff and with no new search. Some bare vacancies then gave their electrons to the band, and fell by 0.4 to 1.5 eV (30% of r²SCAN's gap or more), so the small cell can hold forms that a film wouldn't. They were all three neutral ones whose filled level lay within 0.3 eV of the conduction edge, three of 13 from there to 0.7, and seven of nine at +1 within 0.6, but none of 13 deeper forms. With electrons kept at the defect, 39 levels moved by 0.05 eV (root mean square; 4% of that gap), and 81 formation energies by 0.06, but 20 others, in which more than five atoms move over 0.5 Å, by 0.18 (15%). Where the ionised vacancy barely stays at its site, how far it settles depends on the search. ", "lab_check": "Nothing that this method gives for defects in this film has been checked against measurements. Against six measured amorphous oxides with Sn or Mg, HSE06's gaps were on average 31% too narrow, and HISS's and DD-PBE0's 12 and 15% off (root mean squares). What follows is of the same method in oxides of In, Ga and Zn alone. We found no measured thermodynamic level or formation energy of this defect in an amorphous film, so those and their trends with composition are unchecked. In crystalline ZnO, each method makes the vacancy deep, with no stable +1 charge, as is observed. Its filled level's depth there was 32% (1.0 eV) less than its absorption peak's energy in HSE06, which misses our bar of 0.8 eV, and 9 to 11% less in DD-PBE0 and HISS. With no bar set, 53 neutral vacancies' filled levels in amorphous InGaZnO₄ were compared with the mean optical depths of states in two sorts of transistor, which were put down to vacancies only by comparison with DFT. On average HSE06's were 17 and 31% too shallow, DD-PBE0's 36 and 13% too deep, and HISS's within 15%. HSE06's gap of amorphous InGaZnO₄ is 21% under measured ones, and DD-PBE0's and HISS's are 8 to 9% over.", "cell": {"atoms": "In56 Si4 O92", "side_Å": 12.58, "film's_density_g/cm³": 6.66}, "site": "cell 6, site 119 (In4), an O that was chosen at random, apart from its cell's others", "that_O_in_the_perfect_film": {"its_metals_(and_how_many_O_each_has)": "In at 2.17 Å (6 O), In at 2.19 Å (6 O), In at 2.29 Å (6 O), In at 2.32 Å (6 O)", "Bader_charge_e": -1.31, "electron's_potential_energy_over_the_mean_at_O_eV": 0.45, "atoms_within_3.5_Å_xyz": "O 0.00 0.00 0.00; In -0.60 -1.45 1.50; In -0.61 2.00 -0.63; In 1.73 0.81 1.27; In 1.29 -0.43 -1.87; O 2.76 -0.24 -0.28; O 0.48 1.48 -2.32; O 1.53 -1.18 2.12; O -2.15 1.84 0.83; O 1.50 2.60 0.15; O 0.37 -3.00 0.44; O -0.35 -1.59 -2.66; O 0.41 2.07 2.47; O -1.28 -0.40 3.16; In 2.45 -2.36 0.53; O -2.87 -1.68 0.99"}, "cell's_gap_eV": {"r²SCAN": 0.95, "HSE06": 1.94, "DD-PBE0": 2.65, "HISS": 2.92, "HSE06, relaxed": 2.03}, "calculated_static_permittivity_in_the_correction": 15.2, "charges": [{"charge": "+2", "starting_structures": "27, of which 1 went to another place or bonding", "film's_change": {"furthest_move": "O by 0.49 Å", "bonds_broken": "1 In–O", "bonds_made": "1 In–O"}, "atoms_within_3.5_Å_xyz": "In -0.65 2.28 -0.77; In 1.43 -0.47 -2.07; In -0.70 -1.68 1.80; In 1.95 0.95 1.41; O 2.56 -0.20 -0.29; O 0.43 1.38 -2.26; O 1.44 -1.04 2.10; O -2.01 1.78 0.75; O 0.30 -2.85 0.43; O 1.39 2.54 0.17; O -0.37 -1.51 -2.56; O 0.48 2.06 2.55; In 2.38 -2.31 0.52", "formation_energy_eV": {"r²SCAN": 2.41, "HSE06": 2.46, "DD-PBE0": 3.1, "HISS": 3.53, "HSE06, relaxed": 2.54}, "of_which_the_images'_correction_in_r²SCAN_eV": 0.39, "a_lower_form_one_hop_away": {"hop": "the vacancy moves", "barrier_in_r²SCAN_eV": 0.44, "formation_energy_eV": {"r²SCAN": 1.56, "HSE06": 1.69, "DD-PBE0": 2.32, "HISS": 2.73, "HSE06, relaxed": 1.78}}, "to_add_for_a_free_energy_eV": {"for its O, against 0.2 bar of O₂": {"100 °C": -0.38, "250 °C": -0.53}}}, {"charge": "+1", "starting_structures": "1, of which 1 gave electrons to the conduction band", "no_form": "r²SCAN found none here, and the hybrids weren't tried."}, {"charge": "0", "starting_structures": "53, of which 51 gave electrons to the conduction band and 2 went to another place or bonding", "no_form": "r²SCAN found none here, and the hybrids weren't tried."}], "level_(+2/0)_from_the_conduction_edge_eV": "None was found: in r²SCAN no starting structure held further electrons at the defect while that stayed at its site, so there it's a shallow donor.", "note_on_the_runs": "A run of rough relaxations has up to four, with the time of all and the steps of the longest.", "run_times": ["rough r²SCAN relaxations of a search, in our DFT code, 25 runs (151 to 152 atoms): 81 to 1,337 s each on 4 vCPUs (AMD EPYC, Intel Xeon).", "relaxations with a learned potential, and not DFT (151 atoms): 10 s on one shared H100.", "r²SCAN relaxation and single point, in our DFT code, 2 runs (151 to 152 atoms): 204 to 300 s each on 8 vCPUs (AMD EPYC, Intel Xeon).", "single points in HSE06, DD-PBE0, HISS, with the search for lower states, in our DFT code (151 atoms): 645 s on 16 vCPUs (AMD EPYC).", "HSE06 relaxation and single point, in our DFT code (151 atoms): 1,129 s on 16 vCPUs (Intel Xeon).", "the molecule O₂ in each method, in our DFT code (2 atoms): 72 s on one H200.", "r²SCAN force constants by finite differences, in our DFT code (152 atoms): 280 s on 8 vCPUs (Intel Xeon).", "single points in HSE06, DD-PBE0, HISS, with the search for lower states, in our DFT code (152 atoms): 48 s on one H100.", "HSE06 relaxation and single point, in our DFT code (152 atoms): 25 s on one H100.", "single points in r²SCAN, HSE06, DD-PBE0, HISS, with the search for lower states, in our DFT code (152 atoms): 105 s on one H100.", "single points in HSE06, with the search for lower states, in our DFT code (152 atoms): 44 s on one H100."]}